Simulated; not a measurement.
{"formula": "CsNa(BH4)2", "space_group": "R-3m", "property": "band gap", "method": {"name": "HSE06, without phonons or spin–orbit coupling, but for the values that name the coupling", "program": "dft"}, "notes": ["HSE06's band edges were sought on its k-mesh, at points where the ground state's bands lie at or near their edges, and where its own levels pointed to a narrower gap. So a place that symmetry doesn't fix is usually taken from those bands, and is only rough.", "Coordinates of k are in the reciprocal axes of the conventional cell."], "values": {"band_gap_eV": 6.77, "gap_type": "indirect", "valence_top_at": "near k = (0.21, 0.02, 0.84)", "conduction_bottom_at": "zone-boundary point k = (0, 0, 1.5)", "least_direct_gap_eV": 7.01, "least_direct_gap_at": "near k = (0.05, 0.05, 1.5)", "band_gap_with_spin_orbit_eV": 6.77}, "structure": {"cell": {"a": 4.788, "c": 21.911}, "sites": [["Cs", "3a", 0, 0, 0], ["Na", "3b", 0, 0, 0.5], ["B", "6c", 0, 0, 0.2283], ["H", "6c", 0, 0, 0.1728], ["H", "18h", 0.1388, 0.8612, 0.2478]], "relaxed_in": "r²SCAN", "starting_structure": "a calculated one, made by putting other elements into a structure from the Materials Project or the Crystallography Open Database and relaxing it with the learned potential PET-OMat"}, "ground_state": {"method": "r²SCAN", "program": "dft", "energy_above_hull_meV_per_atom": 8, "band_gap_eV": 5.97, "magnetic_order": "none"}, "notes_on_the_results": {"notes": ["Spin–orbit coupling doesn't change the gap in r²SCAN on this structure, and so is taken not to change HSE06's."], "on_the_method": {"known_error": "In our tests on 19 crystals other than halides to which it gave over 6 eV, HSE06 missed the measured gap, mostly an edge of absorption, by 0.65 eV on average, and was usually too narrow."}}, "run_times": {"this_property": ["HSE06 single point with band energies (12 atoms, 32 k-points, bands at 3 k-points): 7 s on 16 vCPUs (AMD EPYC).", "r²SCAN+SOC single point with band energies (12 atoms, 108 k-points, with a search for the band edges over many further k-points): 4 s on 16 vCPUs (AMD EPYC).", "Together these used 2.9 vCPU-minutes.", "Of these, the runs added for a study of the band edges with spin–orbit coupling (methods run: r²SCAN+SOC) used 64 vCPU-seconds.", "A calculation may also rest on runs that weren't added for it."]}}